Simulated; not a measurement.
{"formula": "SrCuMgF6", "space_group": "P-31c", "property": "refractive index and optical absorption", "method": {"name": "r²SCAN by independent particles, moved to HSE06's gap, without excitons, local fields, phonons or spin–orbit coupling", "program": "dft", "known_error": "We have no test on magnets, and in our tests on 54 other crystals with direct gaps over 1.2 eV, it missed the refractive index measured below the gap by 3% on average."}, "notes": ["The onsets share the error of HSE06's gap. In our tests on 44 magnetic insulators of 3d metals, HSE06 missed the measured gap, mostly an edge of absorption, by 0.7 eV on average, and was usually too wide.", "The remaining notes are on the crystal's structure and ground state.", "r²SCAN can choose the wrong magnetic order, or give one to a crystal that really has none."], "caution": "Some of these results are doubtful; see the notes after them.", "structure": {"cell": {"a": 5.253, "c": 10.435}, "sites": [["Sr", "2b", 0, 0, 0], ["Cu", "2c", "1/3", "2/3", 0.25], ["Mg", "2d", "2/3", "1/3", 0.25], ["F", "12i", 0.0055, 0.3685, 0.6442]], "relaxed_in": "r²SCAN", "starting_structure": "a calculated one from the Alexandria database"}, "values": {"refractive_index_at_long_wavelengths": 1.41, "electronic_permittivity": 1.98, "refractive_index_at_589_nm": 1.41, "birefringence_at_long_wavelengths": 0.022, "birefringence_at_589_nm": 0.023, "abbe_number": 99, "onset_of_direct_absorption_at_1_per_μm_eV": 4.48, "onset_above_band_gap_eV": 0.05, "onset_of_direct_absorption_at_10_per_μm_eV": 7.54, "direct_absorption_at_589_nm_per_μm": 0, "efficiency_of_an_ideal_solar_cell_0.5_μm_thick_by_direct_absorption_percent": 0.0}, "ground_state": {"method": "r²SCAN", "program": "dft", "energy_above_hull_meV_per_atom": 49, "magnetic_order": "ferromagnetic", "kind_of_order_is_decided_in_this_method": false}, "notes_on_the_results": {"notes": ["Every transition is moved up by 3.31 eV, which makes the least direct gap 4.47 eV, as in HSE06. The band gap in HSE06 is 4.43 eV, and without phonons nothing is absorbed between the two.", "The transition across r²SCAN's least direct gap, at M, is forbidden or nearly so: its Kane energy 2|p|²/m is under 0.01 eV. No transition at that point up to 3.0 eV higher has a mean Kane energy of 1 eV.", "Some polarisation reaches 1 per μm at 4.47 eV, but from 5.49 to 6.34 eV none does, and only at 6.42 eV do they all. By axis, it is first reached at 4.47 eV across c and 4.53 eV along c. In between, the strongest absorption falls back to 0.00 per μm, at 4.78 eV.", "Up to 11 eV, the mean ε₂, smoothed, has peaks of 0.49 at 8.0 eV and 0.78 at 9.6 eV.", "The shift exceeds the gap that it corrects, so the strength of the absorption near the edge is uncertain. Where that absorption is strong, the index is uncertain too, even at long wavelengths. In a magnet one shift for all transitions is crude, and those within an ion's own shell, which colour many such crystals, are missing. Its magnetic order, with its orbitals, has less symmetry than the given structure, and so adds to any difference between polarisations. Domains, or warmth, would average that part out.", "A weaker band lies below the main absorption, and the onset at 1 per μm may be either's.", "The remaining notes are on the crystal's structure and ground state.", "The magnetic order is undecided, since the lowest states are too close to rank with confidence.", "The gap depends on the order: in r²SCAN and on the same k-points, another state, with opposed spins and no net moment, has a gap that is 0.05 eV wider.", "A distortion to a lower symmetry strains the crystal by up to 2.4% and shifts atoms by up to 0.09 Å, which is averaged out in the structure that is given.", "Without a U, the gap in r²SCAN of a compound with moments on an open d shell can be several times too narrow."]}, "run_times": {"this_property": ["HSE06 single point with band energies (18 atoms, 30 k-points, bands at 4 k-points, spin-polarised): 47 s on 16 vCPUs (AMD EPYC).", "r²SCAN single point with independent-particle optics, 2 runs (18 atoms, 144 k-points, spin-polarised): 71 s (1 k-point for the optics, 34 empty bands) and 8.1 min (64 empty bands) on 16 vCPUs (AMD EPYC).", "Together these used 2.7 vCPU-hours."]}}